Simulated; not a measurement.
{"formula": "LaPdSbO6", "space_group": "P312", "property": "point defect", "of": {"defect": "Sb on Pd's site"}, "method": {"name": "HSE06 supercell at one k-point, with the atoms held where r²SCAN left them after a search in PBEsol, and corrected for its size", "program": "VASP 6.6.1, with our DFT code for the band gap and the permittivities, and pydefect 0.10.1 for the correction"}, "notes": ["Charges from +1 to −1 were calculated, in a supercell of 72 atoms whose images lie 10.5 Å apart. There, at one mean-value k-point, away from Γ, VASP relaxed nine defect structures with PBEsol, and then, with r²SCAN, the best at each charge that the defect held. A relaxation stops, often at its first step in the second functional, once it is predicted to gain under 4 meV more in the first or 8 meV in the second, and that gain is counted. One that runs out of steps may have up to 50 meV left. The size correction (after Kumagai and Oba) uses a static permittivity of 12.9 to 15.3 by axis.", "Only the nearest neighbours are listed, so longer bonds may be left out.", "In such a compound of Pd, HSE06's gap may be too wide as well as too narrow, and the levels' depths err with it.", "The remaining notes are on the crystal's structure and ground state.", "In our tests on compounds of Rh, Ir, Pd, Pt or Au with oxygen or a halogen, the gap in r²SCAN was typically 30 to 50% narrower than HSE06's, which may itself be too wide."], "caution": "Some of these results are doubtful; see the notes after them.", "values": {"host_band_gap_eV": 3.55, "stable_charges": [1, 0], "further_charges_may_be_stable": true, "transition_levels": [{"charges": "+1/0", "above_valence_band_eV": 2.68, "below_conduction_band_eV": 0.87}]}, "structure": {"cell": {"a": 5.232, "c": 5.237}, "sites": [["La", "1a", 0, 0, 0], ["Pd", "1d", "1/3", "2/3", 0.5], ["Sb", "1f", "2/3", "1/3", 0.5], ["O", "6l", 0.3673, 0.0014, 0.7107]], "relaxed_in": "r²SCAN", "starting_structure": "a calculated one, made by putting other elements into a structure from the Materials Project or the Crystallography Open Database and relaxing it with the learned potential PET-OMat"}, "ground_state": {"method": "r²SCAN", "program": "our DFT code", "energy_above_hull_meV_per_atom": 0, "magnetic_order": "none"}, "notes_on_the_results": {"notes": ["VASP then ran HSE06 on two of the defect's structures and on the perfect cell, with the atoms held. Those are the states that were stable in r²SCAN or might become so, and the hybrid hasn't tested any other charge. The valence-band top is the perfect cell's highest level, moved by r²SCAN's step from its k-point to the true top, and the gap of 3.6 eV is HSE06's by our DFT code. These values leave out spin–orbit coupling, which narrows the ground state's gap by 0.05 eV.", "As the Fermi level rises through the gap, the defect's charge goes from +1 to 0. (+1/0) lies 2.68 eV above the valence-band top and 0.87 eV below the conduction-band bottom. No negative state was found to be stable in the gap (but no starting structure put a second electron into the first one's distortion).", "Counting from the valence-band top, the study from r²SCAN's energies, in the same gap, has (+1/0) at 2.52 eV. That study's energy at a charge of 0 isn't plain r²SCAN's, whose self-interaction tends to spread a carrier. The trapped electron's energy is taken from its orbital, as calculated in the same structure without that carrier.", "At a charge of +1, it has 6 O at 1.99 Å, where Pd had 6 O at 2.00 Å. At a charge of 0, with one unpaired electron and 64% of the atoms' spin on one Pd, it has 6 O at 1.99 Å, where Pd had 6 O at 2.00 Å.", "With self-interaction taken out, the study in r²SCAN traps an electron 1.03 eV from the conduction-band bottom, at a charge of 0. Methods can differ by half an eV or more on such a carrier, even on one structure.", "At a charge of −1 the extra electrons spread widely from each of the search's usual starting structures that settled in PBEsol, whose conduction band lies too low. So three distorted starting structures were relaxed again at a k-point where that band lies 0.13 eV higher. None gave a settled structure with those electrons localised in the gap. A DX centre isn't ruled out."], "on_the_method": {"known_error": "This sort of defect wasn't checked systematically, but donors' levels deeper than 0.1 eV were 0.3 eV from measured ones on average, and anion vacancies' 0.5 eV."}}, "run_times": {"this_property": ["Our DFT code, r²SCAN single point (9 atoms, 81 k-points): 6 s on 4 vCPUs (AMD EPYC).", "Our DFT code, HSE06 single point with band energies (9 atoms, 81 k-points, bands at 7 k-points): 1.8 min on 16 vCPUs (AMD EPYC).", "Our DFT code, r²SCAN single point with band energies (9 atoms, 6×6×6 k-mesh, bands at 4 k-points): 10 s on 4 vCPUs (AMD EPYC).", "Our DFT code, r²SCAN DFPT Γ-point phonons, permittivity and Born charges with their ground state (9 atoms, 5×5×5 k-mesh, further k-points of its own for the field's response): 99 s on 4 vCPUs (Intel Xeon Platinum 8259CL).", "pydefect, finite-size charge corrections, 13 runs: 2 to 3 s each on 4 vCPUs, summing to 28 s.", "Its runs, timed or not, include those on the perfect crystal, and the semilocal search for the defect's structures."]}}